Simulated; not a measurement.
{"material": "amorphous Hf₁O₁.₂₂N₀.₅₂ on monolayer WSe₂", "family": "amorphous insulators on monolayer channels", "design": {"channel": "WSe2", "host": "Hf", "guest": null, "share": 0.1, "nitrogen": 0.3}, "what": "one periodic stack of amorphous Hf₁O₁.₂₂N₀.₅₂ and monolayer WSe₂, with two interfaces", "formula": "Hf44W12H8N24O56Se24", "method": "A stack is periodic, with one perfect trigonal prismatic sheet of 12 formula units between the two faces of a film of the insulator. The film was melted and quenched alone by the learned potential PET-MAD, with every mass set to 25 u, and four hydrogens on each face, which extra anions balance (two H₂O in an oxide). Restraints kept it within 21 Å, the anions apart, and each hydrogen on an anion near its face. That potential, with D3's dispersion, laid the sheet on the film and set the stack's height. Then r²SCAN+rVV10 relaxed its atoms for up to about eight steps at Γ, and r²SCAN at one other k-point lined up the sheet and the film's middle by the potentials at their atoms. The insulator's edges are medians over 6 cells of the glass alone, which PET-MAD quenched and r²SCAN relaxed. They are from PBE0 with 1/ε∞ of exact exchange, in one snapshot of PET-MAD's zero-point and 300 K vibrations. The sheet is cut from the 2H crystal, as r²SCAN+rVV10 relaxes that. Its edges are the free sheet's in HSE06, each moved as spin–orbit coupling moves r²SCAN's. The code is our DFT code, but for the crystal, the spin–orbit shifts and the glass's ε∞, which are VASP's.", "check_against_measurements": {"summary": "This method failed its check, against 20 barriers for holes by photoemission on MoS₂ and WS₂ of one or more layers. A change of insulator was 1.31 eV off (root mean square), where 0.5 was allowed and predicting no change gives 1.28. The values were 1.0 eV off, and the worst, one each of TiO₂ and ZnO, 2.5 eV. Three changes of channel on silica were 0.95 eV off, against 0.57. Six conduction edges by internal photoemission were from 0.4 eV too low to 1.4 eV too high. These figures are from before hydrogen was tethered to the anions in the melt. The channel's gap, which the barrier for electrons subtracts, is unchecked, as are the density, the permittivity and the bonds.", "properties": {}}, "caveats": ["The barriers rest on the dipoles of the film's faces, which the potential and the assumed amount of hydrogen set, and the standard errors leave that out. The potential feels no long-range field, and nothing keeps a film unpolarised. So a stack's barriers are for the film's middle, between faces whose own can differ by 2 eV. An insulator that is grown on a sheet may meet it quite differently, and its screening of the sheet's gap isn't included.", "A stack has a gap if r²SCAN gives it over 0.3 eV at its one k-point. The others are averaged in, and the mean is unsound if they are the majority.", "By our own rule, a cell is partly crystallised if its cations' strongest Bragg peak is over half a perfect crystal's. Glassy ones have 0.15 to 0.4 of it, and some lie between.", "The hybrid's gaps of these glasses can miss those of real films by about 2 eV either way. Silica's is 9.9 eV against a measured 8.9 (Afanas'ev and Stesmans, 2000).", "The quick quench leaves defects in some films, such as molecules of water, or silicon with under four anions."], "this_stack": {"electron_barrier_ev": 1.06, "hole_barrier_ev": 1.486, "r2scan_gap_at_one_k_point_ev": 2.302}, "mean_of_all_stacks": {"electron_barrier_ev": 1.164, "hole_barrier_ev": 1.382, "percent_with_a_gap": 100.0}, "partly_crystallised": false, "strongest_bragg_peak_of_the_cations": 0.272, "closest_pair_across_without_hydrogen": {"atoms": "Se–O", "angstrom": 3.09}, "hydrogens_on_no_anion": 0, "oxygens_with_two_or_more_hydrogens": 0, "quench_ps": 14.1, "structure_from_learned_potential": {"lattice_angstrom": [[11.424, 0.0, 0.0], [-5.712, 9.894, 0.0], [0.0, 0.0, 25.084]], "sites_fractional": [["W", 0.1777, 0.6546, 0.0603], ["Se", 0.8454, 0.3216, 0.9944], ["Se", 0.8456, 0.3224, 0.1273], ["W", 0.3455, 0.9897, 0.0605], ["Se", 0.0119, 0.6537, 0.9932], ["Se", 0.0123, 0.6565, 0.1265], ["W", 0.1787, 0.1557, 0.0602], ["Se", 0.8457, 0.8221, 0.9928], ["Se", 0.8478, 0.8213, 0.1232], ["W", 0.3453, 0.4885, 0.0604], ["Se", 0.0128, 0.1569, 0.9937], ["Se", 0.0111, 0.1542, 0.1265], ["W", 0.5121, 0.8213, 0.06], ["Se", 0.1785, 0.4882, 0.9942], ["Se", 0.179, 0.4893, 0.1269], ["W", 0.512, 0.3226, 0.061], ["Se", 0.1807, 0.9906, 0.9934], ["Se", 0.178, 0.9882, 0.1263], ["W", 0.6783, 0.6542, 0.0591], ["Se", 0.3461, 0.3224, 0.9942], ["Se", 0.3446, 0.3218, 0.127], ["W", 0.8458, 0.9894, 0.0592], ["Se", 0.5113, 0.6547, 0.9935], ["Se", 0.5134, 0.6556, 0.1259], ["W", 0.6791, 0.1559, 0.061], ["Se", 0.3449, 0.8216, 0.9946], ["Se", 0.3453, 0.8223, 0.1262], ["W", 0.8456, 0.4887, 0.0605], ["Se", 0.5134, 0.1569, 0.995], ["Se", 0.5118, 0.1552, 0.1273], ["W", 0.0142, 0.822, 0.0587], ["Se", 0.6784, 0.4869, 0.9938], ["Se", 0.6792, 0.49, 0.1267], ["W", 0.012, 0.3222, 0.0607], ["Se", 0.678, 0.9894, 0.9937], ["Se", 0.6783, 0.9867, 0.1261], ["Hf", 0.8477, 0.2279, 0.2973], ["Hf", 0.4438, 0.0509, 0.6562], ["Hf", 0.7426, 0.0506, 0.6284], ["Hf", 0.1635, 0.8398, 0.5979], ["O", 0.3702, 0.9111, 0.5911], ["N", 0.3766, 0.1201, 0.3317], ["N", 0.802, 0.1318, 0.7051], ["N", 0.5443, 0.9432, 0.3398], ["Hf", 0.0453, 0.2708, 0.6856], ["Hf", 0.2622, 0.4365, 0.4957], ["Hf", 0.3793, 0.2459, 0.737], ["O", 0.7121, 0.6208, 0.4045], ["O", 0.5234, 0.0548, 0.7256], ["Hf", 0.348, 0.3624, 0.6332], ["O", 0.6489, 0.8325, 0.4446], ["O", 0.8286, 0.0341, 0.3133], ["O", 0.7493, 0.7232, 0.5422], ["Hf", 0.7181, 0.2405, 0.7464], ["Hf", 0.0132, 0.0621, 0.5605], ["N", 0.858, 0.6279, 0.6909], ["N", 0.6097, 0.3323, 0.3821], ["O", 0.3753, 0.3748, 0.5493], ["O", 0.8611, 0.1069, 0.5558], ["Hf", 0.675, 0.3207, 0.5968], ["O", 0.1688, 0.4341, 0.4211], ["N", 0.4817, 0.5982, 0.6136], ["O", 0.9006, 0.139, 0.4365], ["N", 0.0127, 0.8961, 0.6024], ["O", 0.892, 0.4009, 0.7664], ["O", 0.1619, 0.9817, 0.4179], ["Hf", 0.1674, 0.8365, 0.4621], ["O", 0.9781, 0.7614, 0.8019], ["O", 0.0283, 0.936, 0.7317], ["O", 0.0969, 0.6667, 0.7322], ["N", 0.6509, 0.4947, 0.6143], ["Hf", 0.5401, 0.1149, 0.3628], ["O", 0.8453, 0.3755, 0.5592], ["Hf", 0.3588, 0.7706, 0.3181], ["O", 0.7139, 0.1151, 0.2432], ["O", 0.6491, 0.7856, 0.3365], ["O", 0.4907, 0.0921, 0.4393], ["O", 0.6576, 0.6095, 0.748], ["O", 0.2057, 0.5682, 0.3275], ["N", 0.4109, 0.4545, 0.3444], ["Hf", 0.1209, 0.583, 0.3969], ["O", 0.4109, 0.2782, 0.4546], ["O", 0.3519, 0.8544, 0.4811], ["O", 0.1491, 0.1995, 0.4972], ["O", 0.473, 0.7229, 0.743], ["Hf", 0.2017, 0.9422, 0.3343], ["N", 0.6137, 0.1157, 0.6061], ["Hf", 0.7716, 0.5078, 0.3502], ["Hf", 0.1179, 0.0385, 0.6668], ["O", 0.4052, 0.0078, 0.8854], ["O", 0.188, 0.218, 0.3778], ["O", 0.7503, 0.1808, 0.3667], ["Hf", 0.9103, 0.5487, 0.5093], ["N", 0.4531, 0.7668, 0.2504], ["Hf", 0.5671, 0.6718, 0.6877], ["O", 0.0449, 0.3033, 0.2975], ["N", 0.883, 0.911, 0.3929], ["N", 0.2597, 0.666, 0.6485], ["N", 0.4706, 0.568, 0.4716], ["O", 0.7593, 0.8798, 0.77], ["O", 0.5767, 0.3143, 0.7629], ["O", 0.9943, 0.4019, 0.6501], ["Hf", 0.0429, 0.0745, 0.4262], ["Hf", 0.6459, 0.9459, 0.7422], ["Hf", 0.5717, 0.5507, 0.5465], ["N", 0.304, 0.6116, 0.5376], ["N", 0.5897, 0.8731, 0.6587], ["Hf", 0.8419, 0.7717, 0.7463], ["O", 0.9716, 0.0967, 0.6411], ["Hf", 0.9392, 0.5051, 0.6983], ["Hf", 0.7363, 0.9847, 0.386], ["N", 0.6457, 0.0721, 0.8072], ["Hf", 0.4355, 0.0115, 0.8096], ["O", 0.6814, 0.1541, 0.4957], ["O", 0.1481, 0.4512, 0.7442], ["N", 0.7389, 0.3477, 0.6761], ["Hf", 0.205, 0.3911, 0.3445], ["N", 0.7693, 0.8534, 0.2359], ["O", 0.0704, 0.3835, 0.5268], ["Hf", 0.1617, 0.8606, 0.752], ["O", 0.5537, 0.8761, 0.5385], ["Hf", 0.3999, 0.2815, 0.3745], ["N", 0.3145, 0.8291, 0.7811], ["Hf", 0.6272, 0.2971, 0.4619], ["O", 0.844, 0.3876, 0.4573], ["Hf", 0.4317, 0.7494, 0.6015], ["Hf", 0.8521, 0.8382, 0.3125], ["N", 0.0198, 0.6412, 0.5824], ["Hf", 0.3159, 0.1802, 0.5207], ["Hf", 0.6512, 0.4599, 0.698], ["Hf", 0.4493, 0.7425, 0.4766], ["O", 0.7986, 0.6479, 0.2996], ["O", 0.2052, 0.7882, 0.3865], ["N", 0.2022, 0.2293, 0.7042], ["Hf", 0.4973, 0.0185, 0.525], ["O", 0.2126, 0.1573, 0.5943], ["O", 0.9523, 0.7289, 0.4732], ["O", 0.5034, 0.2103, 0.5389], ["O", 0.4524, 0.45, 0.7028], ["O", 0.2548, 0.8442, 0.286], ["O", 0.9486, 0.543, 0.3701], ["O", 0.3967, 0.6979, 0.3974], ["O", 0.1852, 0.3813, 0.626], ["O", 0.3039, 0.0692, 0.7782], ["O", 0.7915, 0.3821, 0.2877], ["O", 0.7692, 0.7883, 0.6672], ["O", 0.0985, 0.6268, 0.4728], ["O", 0.0477, 0.9359, 0.2989], ["Hf", 0.533, 0.625, 0.3867], ["Hf", 0.8058, 0.7806, 0.4592], ["Hf", 0.2754, 0.6629, 0.7301], ["O", 0.6918, 0.4697, 0.5079], ["O", 0.9533, 0.9557, 0.4943], ["Hf", 0.8821, 0.2469, 0.4975], ["Hf", 0.841, 0.7032, 0.6171], ["N", 0.2262, 0.9314, 0.6726], ["N", 0.4376, 0.2282, 0.6623], ["O", 0.227, 0.9707, 0.527], ["Hf", 0.6384, 0.9238, 0.268], ["Hf", 0.1278, 0.523, 0.5911], ["H", 0.7646, 0.3907, 0.2522], ["H", 0.7245, 0.7623, 0.2172], ["H", 0.8432, 0.9205, 0.2112], ["H", 0.408, 0.7054, 0.2188], ["H", 0.0782, 0.4364, 0.7701], ["H", 0.3654, 0.948, 0.9151], ["H", 0.6957, 0.0767, 0.8414], ["H", 0.9608, 0.6783, 0.8185]]}, "structure_after_r2scan": {"lattice_angstrom": [[11.424, 0.0, 0.0], [-5.712, 9.894, 0.0], [0.0, 0.0, 25.084]], "sites_fractional": [["W", 0.1869, 0.624, 0.0579], ["Se", 0.8547, 0.2914, 0.9922], ["Se", 0.8551, 0.2926, 0.1253], ["W", 0.3553, 0.9602, 0.0581], ["Se", 0.021, 0.6241, 0.991], ["Se", 0.022, 0.6254, 0.1248], ["W", 0.1875, 0.1246, 0.0587], ["Se", 0.8548, 0.7917, 0.9914], ["Se", 0.8566, 0.7903, 0.1233], ["W", 0.3549, 0.4585, 0.0585], ["Se", 0.0212, 0.1251, 0.992], ["Se", 0.0206, 0.1243, 0.1254], ["W", 0.5212, 0.791, 0.0578], ["Se", 0.1878, 0.4572, 0.9917], ["Se", 0.1884, 0.459, 0.1251], ["W", 0.5216, 0.2915, 0.059], ["Se", 0.1883, 0.9596, 0.9916], ["Se", 0.1881, 0.9579, 0.125], ["W", 0.6875, 0.6243, 0.0578], ["Se", 0.3549, 0.2912, 0.9922], ["Se", 0.3543, 0.2916, 0.1253], ["W", 0.8544, 0.9582, 0.0582], ["Se", 0.5209, 0.6243, 0.9913], ["Se", 0.5218, 0.6254, 0.1249], ["W", 0.6878, 0.1256, 0.059], ["Se", 0.3543, 0.7918, 0.9917], ["Se", 0.3537, 0.7917, 0.1237], ["W", 0.8551, 0.4588, 0.0583], ["Se", 0.5234, 0.1271, 0.9923], ["Se", 0.5211, 0.1248, 0.1259], ["W", 0.0229, 0.7915, 0.0576], ["Se", 0.6875, 0.4573, 0.9918], ["Se", 0.6886, 0.459, 0.1251], ["W", 0.0215, 0.2916, 0.0587], ["Se", 0.688, 0.9592, 0.9917], ["Se", 0.6861, 0.9573, 0.1245], ["Hf", 0.8478, 0.2304, 0.2962], ["Hf", 0.4401, 0.061, 0.6572], ["Hf", 0.7373, 0.0503, 0.6307], ["Hf", 0.1633, 0.8379, 0.6011], ["O", 0.3707, 0.9221, 0.5919], ["N", 0.3761, 0.1255, 0.3337], ["N", 0.794, 0.1372, 0.7046], ["N", 0.5469, 0.9512, 0.3388], ["Hf", 0.0364, 0.2743, 0.6852], ["Hf", 0.2641, 0.4414, 0.4954], ["Hf", 0.3744, 0.2647, 0.7395], ["O", 0.7104, 0.6252, 0.4062], ["O", 0.5244, 0.075, 0.7261], ["Hf", 0.3394, 0.3756, 0.6347], ["O", 0.6479, 0.8417, 0.445], ["O", 0.8286, 0.0395, 0.3132], ["O", 0.7492, 0.7294, 0.5435], ["Hf", 0.7189, 0.2489, 0.7458], ["Hf", 0.0103, 0.0688, 0.5617], ["N", 0.8638, 0.6449, 0.6915], ["N", 0.6067, 0.3367, 0.3834], ["O", 0.3752, 0.3841, 0.5503], ["O", 0.8567, 0.1121, 0.5559], ["Hf", 0.6891, 0.3342, 0.5961], ["O", 0.169, 0.442, 0.4211], ["N", 0.473, 0.6038, 0.6157], ["O", 0.8982, 0.1447, 0.4365], ["N", 0.0208, 0.9084, 0.605], ["O", 0.8871, 0.412, 0.7685], ["O", 0.1606, 0.9887, 0.418], ["Hf", 0.1661, 0.8458, 0.4632], ["O", 0.9704, 0.7826, 0.8021], ["O", 0.0338, 0.9547, 0.7298], ["O", 0.0958, 0.6792, 0.743], ["N", 0.6468, 0.4997, 0.6165], ["Hf", 0.543, 0.123, 0.3628], ["O", 0.8675, 0.392, 0.5606], ["Hf", 0.3594, 0.7775, 0.3188], ["O", 0.7186, 0.1171, 0.2403], ["O", 0.6488, 0.7921, 0.3363], ["O", 0.4984, 0.0959, 0.4397], ["O", 0.6619, 0.6282, 0.7475], ["O", 0.2056, 0.5766, 0.3288], ["N", 0.4111, 0.4619, 0.3451], ["Hf", 0.1212, 0.5909, 0.3983], ["O", 0.4102, 0.2801, 0.456], ["O", 0.3493, 0.8612, 0.4827], ["O", 0.1495, 0.2046, 0.4962], ["O", 0.4616, 0.7209, 0.7434], ["Hf", 0.2012, 0.9475, 0.3353], ["N", 0.6157, 0.1273, 0.6088], ["Hf", 0.7704, 0.5116, 0.3512], ["Hf", 0.1391, 0.0593, 0.6659], ["O", 0.384, 0.0019, 0.8849], ["O", 0.1867, 0.2263, 0.3782], ["O", 0.7531, 0.1882, 0.3662], ["Hf", 0.9056, 0.5603, 0.5068], ["N", 0.4534, 0.771, 0.2506], ["Hf", 0.5665, 0.6832, 0.6878], ["O", 0.0446, 0.3106, 0.2976], ["N", 0.8809, 0.9173, 0.3933], ["N", 0.2356, 0.6773, 0.6446], ["N", 0.4716, 0.5764, 0.472], ["O", 0.7441, 0.8898, 0.7664], ["O", 0.572, 0.3254, 0.7607], ["O", 0.9888, 0.4123, 0.6526], ["Hf", 0.043, 0.0824, 0.427], ["Hf", 0.6147, 0.9418, 0.7447], ["Hf", 0.57, 0.5577, 0.5503], ["N", 0.2987, 0.6154, 0.537], ["N", 0.5728, 0.8763, 0.661], ["Hf", 0.8427, 0.797, 0.7426], ["O", 0.971, 0.1044, 0.6413], ["Hf", 0.9455, 0.5213, 0.7026], ["Hf", 0.7369, 0.9919, 0.386], ["N", 0.6409, 0.0855, 0.8083], ["Hf", 0.4338, 0.0329, 0.8101], ["O", 0.6816, 0.1716, 0.5017], ["O", 0.1466, 0.4724, 0.7414], ["N", 0.7417, 0.3618, 0.6763], ["Hf", 0.2056, 0.3998, 0.3445], ["N", 0.7748, 0.8603, 0.2351], ["O", 0.0712, 0.3841, 0.5248], ["Hf", 0.1577, 0.8762, 0.7547], ["O", 0.5492, 0.8803, 0.5403], ["Hf", 0.3984, 0.2876, 0.3758], ["N", 0.3304, 0.8555, 0.7759], ["Hf", 0.6214, 0.3023, 0.4636], ["O", 0.8386, 0.3941, 0.4581], ["Hf", 0.4144, 0.7494, 0.6007], ["Hf", 0.8525, 0.8437, 0.3131], ["N", 0.0003, 0.6503, 0.5817], ["Hf", 0.3145, 0.1868, 0.5234], ["Hf", 0.6582, 0.4778, 0.6991], ["Hf", 0.4472, 0.7495, 0.4773], ["O", 0.7978, 0.6527, 0.3012], ["O", 0.2046, 0.7956, 0.3881], ["N", 0.1961, 0.2478, 0.7061], ["Hf", 0.4965, 0.0257, 0.5269], ["O", 0.2061, 0.1726, 0.5936], ["O", 0.9505, 0.7377, 0.4703], ["O", 0.4994, 0.2153, 0.5423], ["O", 0.4553, 0.4596, 0.7028], ["O", 0.2536, 0.8489, 0.2869], ["O", 0.9479, 0.5483, 0.3711], ["O", 0.3972, 0.7065, 0.3978], ["O", 0.1754, 0.3897, 0.6247], ["O", 0.2963, 0.0839, 0.7797], ["O", 0.7818, 0.3794, 0.2894], ["O", 0.7667, 0.8022, 0.6638], ["O", 0.0966, 0.6335, 0.4746], ["O", 0.0476, 0.9416, 0.3], ["Hf", 0.5336, 0.632, 0.3869], ["Hf", 0.8028, 0.7899, 0.4597], ["Hf", 0.2717, 0.6816, 0.7266], ["O", 0.6896, 0.4705, 0.5132], ["O", 0.9513, 0.9619, 0.4947], ["Hf", 0.8803, 0.2527, 0.4976], ["Hf", 0.8496, 0.717, 0.6156], ["N", 0.2235, 0.9299, 0.675], ["N", 0.3966, 0.2136, 0.6643], ["O", 0.2259, 0.9786, 0.5284], ["Hf", 0.6395, 0.9277, 0.2671], ["Hf", 0.1014, 0.5147, 0.5882], ["H", 0.7534, 0.3886, 0.2542], ["H", 0.7331, 0.7705, 0.2157], ["H", 0.8503, 0.9301, 0.2118], ["H", 0.3911, 0.7297, 0.2188], ["H", 0.0889, 0.4538, 0.7725], ["H", 0.332, 0.9263, 0.9078], ["H", 0.6931, 0.0888, 0.8418], ["H", 0.9465, 0.6976, 0.8187]]}, "definitions": "The barrier for holes is the channel's valence edge less the insulator's, and that for electrons is the insulator's conduction edge less the channel's. By our own rule, the glass's valence edge passes over one filled level for every 20 anions, which in oxides usually puts it 0.2 to 0.7 eV under the highest, and with nitrogen can put it further. Its conduction edge passes over up to as many empty levels that are spread over fewer than ten atoms.", "run_times": ["r²SCAN and HSE06 on the channel in our DFT code, 2 runs (3 to 12 atoms): 24 to 45 s each on 16 vCPUs (AMD EPYC, Intel Xeon).", "melt, quench and vibrations of the glass with PET-MAD, 6 runs (104 atoms): 945 to 2,884 s each on 4 vCPUs (AMD EPYC, Intel Xeon).", "r²SCAN relaxation of the glass in our DFT code, 6 runs (104 atoms): 218 to 362 s each on 16 vCPUs (AMD EPYC, Intel Xeon).", "levels of the glass in our DFT code, once with HSE06 and twice with dielectric-dependent PBE0, 6 runs (104 atoms): 527 to 971 s each on 16 vCPUs (AMD EPYC, Intel Xeon).", "melt and quench of the film with PET-MAD, 16 runs (132 atoms): 1,892 to 2,523 s each on 4 vCPUs (AMD EPYC).", "relaxation of the sheet on the film with PET-MAD and D3, 16 runs (168 atoms): 308 to 618 s each on 4 vCPUs (AMD EPYC, Intel Xeon).", "r²SCAN+rVV10 relaxation of the stack in our DFT code, 16 runs (168 atoms): 92 to 351 s each on 16 vCPUs (AMD EPYC, Intel Xeon)."]}